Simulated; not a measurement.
{"material": "amorphous SiO₂/largely crystalline HfO₂ with an oxide layer of 50% Mg and 50% Th", "family": "dipole layers between amorphous silica and largely crystalline hafnia", "design": {"dopant": "Th", "codopant": "Mg", "share": 50}, "added_cations_1e14_per_cm2": {"Mg": 3.63, "Th": 3.63}, "method": "Learned potentials made this structure. NEP89 quenched the two films, and PET-MAD relaxed them, and then, with every mass set to 25 u, melted the middle of the stack at 5000 K, held it at 3200 K for 4.5 ps, cooled it to 1400 K in 9 ps and then to 100 K, and relaxed it. r²SCAN at 500 eV (PAW, Γ point, dipole correction) then relaxed it for up to 12 steps, towards 0.12 eV/Å. Atoms tagged 0 stayed where the potentials put them, and those tagged 2 moved as one body. The undoped stacks' and crystalline oxides' values were calculated beforehand in the DFT code, with the same PAW files. A threshold shift is the vacuum step of a blank, which is the same stack with a layer of HfO₂, less this stack's.", "check_against_measurements": "This method missed its check: for six elements, differences between mean shifts were 0.32 V off, where 0.25 was allowed and predicting no change gives 0.44. That supports a large change's direction, and not its size. The other quantities are unchecked. No measured shift was compared for Th.", "limits": "There is no silicon channel, gate metal or fixed charge, and the layer was put at the interface by hand. The potentials have no explicit long-range electrostatics. PET-MAD's energies favour large dipoles more than r²SCAN's do, so it probably exaggerates differences between layers. The slab's free faces can set its gap. The melt's height is fixed by an assumed volume for each oxide, which the added thickness mostly repeats.", "note": "This is one small glass. Its step scatters from glass to glass by 0.6 to 1.2 V, depending on the layer, so only the mean of many is a prediction. A state's shares are as the DFT code divides it among the atoms, and another division would give other shares.", "zero_of_the_shifts": "The blank only adds HfO₂ to HfO₂, which should shift nothing, yet its vacuum step lies 0.26 ± 0.05 V from that of the stack with no layer, for an unknown cause. So the zero of these shifts is unsure by about that much, and those from the blank were mostly more negative than the measured ones.", "threshold_shift_of_all_cells_V": {"mean": -0.279, "standard_error": 0.066, "cells": 128, "mean_from_the_stack_with_no_layer": -0.014}, "r2SCAN": {"vacuum_step_hafnia_less_silica_eV": -0.362, "slab_gap_eV": 4.442, "highest_filled_state_shares": {"O": 0.95, "Si": 0.0, "Hf": 0.04, "Mg": 0.0, "Th": 0.0}, "lowest_empty_state_shares": {"O": 0.59, "Si": 0.11, "Hf": 0.04, "Mg": 0.03, "Th": 0.23}, "threshold_shift_V": -0.554, "largest_force_left_eV_per_angstrom": 0.288, "dopants": {"Mg": {"effective_coordination_number": 4.74, "oxygen_bond_angstrom": 2.04, "share_of_its_oxygens_on_Si": 0.25, "share_of_its_oxygens_on_Hf": 0.75}, "Th": {"effective_coordination_number": 4.57, "oxygen_bond_angstrom": 2.26, "share_of_its_oxygens_on_Si": 0.47, "share_of_its_oxygens_on_Hf": 0.33}}, "Si_O_Si_bridges": 43, "oxygens_on_one_Si": 10, "O_O_bonds": 0}, "structure_from_the_learned_potentials": {"cell_angstrom": [10.5, 10.5, 29.0], "elements": "O O O O O O O O O O Si O O Si O Si O Si Si Si O O Si O Si Si O O O O O O O O O Si Si Si Si O O O O Si Si Si Si O O O O O O Si O Si Si Si O Si Si O O O Si O O O O O O O O O Hf O O Hf O O O O Hf Hf O Hf Hf O O O O O O O Hf Hf Hf O O O Hf O O O O Hf O O O O O Hf Hf O O O O Hf O O O Hf Hf O O Hf Hf O O O Hf O Hf O O Hf Hf O Hf O Hf O O O Mg Th Th O Th O O O O O O O Mg Mg Th O O O O Mg", "tags": "11111101011001100110110011000111111010000000110010101101010001010100000021221212222211112112111112211221111222121222221121212211222221111121221111111111111111111111", "positions_angstrom": [[3.896, 6.709, 13.575], [4.845, 8.64, 15.151], [1.306, 0.467, 10.026], [1.814, 6.188, 11.998], [9.949, 5.493, 11.207], [10.462, 8.044, 12.095], [4.453, 9.65, 6.836], [9.452, 10.139, 10.876], [8.537, 1.467, 6.388], [8.175, 7.144, 10.402], [3.376, 5.971, 12.216], [7.376, 3.233, 5.075], [0.946, 4.693, 7.076], [3.402, 2.789, 12.374], [5.898, 0.293, 10.798], [6.876, 3.673, 8.998], [5.668, 2.308, 6.6], [6.026, 0.955, 12.3], [1.402, 2.073, 10.34], [7.638, 4.477, 6.116], [7.616, 4.587, 10.138], [6.981, 2.124, 9.44], [7.037, 1.801, 5.86], [3.736, 7.984, 8.895], [0.246, 6.448, 12.29], [10.4, 10.287, 9.59], [4.227, 7.091, 6.488], [0.634, 2.072, 6.668], [2.06, 8.692, 6.97], [7.393, 1.814, 12.591], [6.915, 6.388, 12.686], [4.143, 6.248, 10.8], [7.917, 8.785, 12.442], [0.234, 2.501, 11.367], [3.59, 6.62, 16.332], [10.15, 5.696, 7.1], [7.164, 7.583, 11.611], [1.544, 3.213, 7.406], [5.978, 0.838, 9.247], [6.539, 0.26, 5.483], [0.088, 8.867, 8.802], [5.784, 6.479, 8.465], [7.687, 3.846, 7.614], [4.573, 2.698, 7.725], [5.14, 10.266, 15.149], [4.905, 7.181, 9.709], [0.469, 8.68, 7.22], [9.09, 5.178, 5.975], [5.87, 8.032, 10.709], [5.279, 3.87, 8.64], [5.604, 0.026, 13.539], [10.352, 9.984, 6.444], [2.858, 2.35, 10.952], [9.466, 9.312, 12.275], [9.738, 0.863, 8.575], [3.636, 7.568, 14.995], [5.798, 6.813, 6.858], [8.847, 5.732, 10.052], [4.536, 1.378, 8.681], [9.944, 0.983, 6.974], [3.575, 8.362, 7.306], [2.205, 8.318, 14.87], [6.461, 5.6, 6.029], [2.574, 2.344, 13.616], [6.073, 9.755, 6.699], [3.794, 4.402, 12.414], [9.519, 5.755, 8.593], [6.605, 8.215, 6.547], [3.15, 3.108, 7.065], [6.627, 10.364, 8.115], [1.504, 2.949, 8.993], [10.481, 7.232, 6.703], [4.722, 1.263, 22.108], [1.228, 10.309, 18.114], [1.22, 7.984, 23.498], [1.218, 9.238, 21.915], [9.986, 10.354, 20.146], [6.469, 5.399, 22.397], [5.274, 3.712, 14.799], [1.222, 6.512, 22.11], [6.468, 4.025, 23.868], [8.216, 9.24, 21.915], [9.97, 5.401, 22.398], [4.722, 2.732, 23.499], [3.195, 7.921, 19.513], [1.268, 3.65, 19.854], [9.881, 1.103, 18.459], [10.055, 5.118, 20.276], [8.219, 6.515, 22.107], [0.914, 2.484, 17.945], [3.014, 2.636, 19.726], [1.223, 3.987, 21.918], [4.734, 5.413, 18.319], [6.504, 10.376, 20.264], [2.873, 6.346, 18.361], [1.217, 9.015, 19.708], [0.966, 3.88, 16.494], [2.972, 1.585, 23.925], [2.969, 4.026, 23.876], [0.192, 2.814, 15.036], [8.221, 3.597, 19.849], [9.965, 1.586, 23.925], [2.972, 6.836, 23.925], [6.494, 5.111, 20.209], [8.119, 10.248, 18.287], [6.717, 6.217, 18.394], [8.204, 2.272, 18.233], [6.469, 9.276, 23.873], [8.22, 1.268, 22.099], [4.72, 6.515, 22.106], [2.86, 10.318, 20.304], [9.967, 0.15, 22.398], [4.749, 3.791, 19.701], [6.468, 6.834, 23.924], [9.97, 6.836, 23.924], [4.726, 9.239, 21.913], [4.717, 3.987, 21.917], [2.969, 0.15, 22.398], [2.878, 3.93, 16.249], [10.14, 5.521, 16.532], [1.219, 1.263, 22.115], [4.714, 9.27, 19.849], [4.721, 7.984, 23.497], [6.254, 7.926, 19.472], [2.97, 9.277, 23.866], [8.22, 2.734, 23.494], [6.366, 1.261, 18.438], [6.416, 2.54, 20.081], [8.22, 3.992, 21.912], [6.474, 1.583, 23.922], [8.219, 7.984, 23.499], [9.968, 4.028, 23.869], [6.472, 0.147, 22.397], [1.138, 7.582, 18.09], [9.748, 0.516, 16.425], [10.004, 6.324, 18.61], [8.176, 8.931, 19.76], [10.013, 2.548, 20.041], [1.22, 2.736, 23.502], [8.35, 7.511, 18.123], [2.971, 5.398, 22.402], [9.965, 9.277, 23.87], [9.98, 7.854, 20.021], [2.959, 5.175, 20.21], [2.871, 1.011, 18.623], [0.69, 9.606, 15.686], [8.586, 6.249, 15.173], [9.291, 8.411, 15.572], [9.671, 2.251, 13.281], [4.644, 0.108, 18.408], [8.315, 4.075, 13.972], [5.188, 2.817, 17.906], [6.399, 0.119, 16.129], [10.296, 6.047, 13.757], [1.282, 5.029, 18.33], [9.962, 10.326, 13.459], [4.786, 4.813, 16.37], [8.124, 9.826, 16.368], [6.357, 4.124, 13.06], [6.61, 5.934, 16.38], [3.822, 0.589, 15.552], [4.975, 2.247, 12.299], [8.328, 4.994, 18.416], [3.695, 2.476, 15.212]]}, "structure_after_r2SCAN": {"cell_angstrom": [10.5, 10.5, 29.0], "elements": "O O O O O O O O O O Si O O Si O Si O Si Si Si O O Si O Si Si O O O O O O O O O Si Si Si Si O O O O Si Si Si Si O O O O O O Si O Si Si Si O Si Si O O O Si O O O O O O O O O Hf O O Hf O O O O Hf Hf O Hf Hf O O O O O O O Hf Hf Hf O O O Hf O O O O Hf O O O O O Hf Hf O O O O Hf O O O Hf Hf O O Hf Hf O O O Hf O Hf O O Hf Hf O Hf O Hf O O O Mg Th Th O Th O O O O O O O Mg Mg Th O O O O Mg", "tags": "11111101011001100110110011000111111010000000110010101101010001010100000021221212222211112112111112211221111222121222221121212211222221111121221111111111111111111111", "positions_angstrom": [[4.099, 6.574, 13.334], [4.998, 8.475, 14.908], [1.253, 0.448, 10.048], [1.904, 6.231, 11.756], [9.987, 5.452, 11.112], [10.458, 7.97, 11.886], [4.453, 9.65, 6.836], [9.308, 10.063, 10.756], [8.537, 1.467, 6.388], [8.138, 7.132, 10.35], [3.412, 5.832, 12.056], [7.376, 3.233, 5.075], [0.946, 4.693, 7.076], [3.387, 2.658, 12.493], [5.87, 0.179, 10.725], [6.876, 3.673, 8.998], [5.668, 2.308, 6.6], [5.873, 0.897, 12.193], [1.236, 2.073, 10.333], [7.638, 4.477, 6.116], [7.605, 4.586, 10.137], [6.974, 2.126, 9.464], [7.037, 1.801, 5.86], [3.736, 7.984, 8.895], [0.342, 6.403, 12.134], [10.366, 10.272, 9.573], [4.227, 7.091, 6.488], [0.634, 2.072, 6.668], [2.06, 8.692, 6.97], [7.252, 1.672, 12.557], [7.003, 6.316, 12.634], [4.234, 5.995, 10.654], [7.901, 8.728, 12.414], [-0.091, 2.456, 11.146], [3.677, 6.521, 16.003], [10.15, 5.696, 7.1], [7.14, 7.53, 11.582], [1.544, 3.213, 7.406], [5.978, 0.838, 9.247], [6.539, 0.26, 5.483], [0.088, 8.867, 8.802], [5.784, 6.479, 8.465], [7.687, 3.846, 7.614], [4.573, 2.698, 7.725], [5.073, 10.101, 14.991], [4.887, 7.128, 9.689], [0.469, 8.68, 7.22], [9.09, 5.178, 5.975], [5.794, 7.96, 10.76], [5.279, 3.87, 8.64], [5.295, 0.002, 13.38], [10.352, 9.984, 6.444], [2.549, 2.331, 11.19], [9.446, 9.202, 12.118], [9.738, 0.863, 8.575], [3.749, 7.466, 14.69], [5.798, 6.813, 6.858], [8.839, 5.726, 10.034], [4.536, 1.378, 8.681], [9.944, 0.983, 6.974], [3.575, 8.362, 7.306], [2.364, 8.21, 14.401], [6.461, 5.6, 6.029], [2.97, 2.041, 13.855], [6.073, 9.755, 6.699], [3.659, 4.286, 12.468], [9.519, 5.755, 8.593], [6.605, 8.215, 6.547], [3.15, 3.108, 7.065], [6.627, 10.364, 8.115], [1.504, 2.949, 8.993], [10.481, 7.232, 6.703], [4.819, 0.704, 21.585], [1.279, 9.887, 17.556], [1.317, 7.425, 22.975], [1.314, 8.679, 21.392], [10.087, 9.852, 19.61], [6.565, 4.841, 21.874], [5.4, 3.467, 14.607], [1.319, 5.954, 21.587], [6.565, 3.466, 23.345], [8.313, 8.681, 21.392], [10.066, 4.842, 21.875], [4.818, 2.174, 22.976], [3.322, 7.322, 19.082], [1.351, 3.085, 19.351], [9.967, 0.696, 17.957], [10.05, 4.569, 19.793], [8.316, 5.956, 21.585], [0.952, 2.11, 17.373], [3.046, 2.046, 19.213], [1.32, 3.428, 21.395], [4.876, 4.888, 17.81], [6.633, 9.866, 19.743], [2.944, 5.799, 17.887], [1.329, 8.553, 19.183], [1.084, 3.62, 16.049], [3.068, 1.026, 23.402], [3.066, 3.467, 23.353], [0.44, 2.763, 14.435], [8.273, 3.129, 19.326], [10.062, 1.027, 23.402], [3.068, 6.277, 23.403], [6.596, 4.577, 19.711], [8.253, 9.766, 17.717], [6.807, 5.737, 17.949], [8.237, 1.785, 17.757], [6.566, 8.717, 23.35], [8.317, 0.709, 21.576], [4.816, 5.956, 21.583], [2.996, 9.777, 19.733], [10.064, -0.409, 21.876], [4.766, 3.235, 19.174], [6.565, 6.275, 23.402], [10.066, 6.277, 23.401], [4.822, 8.68, 21.39], [4.814, 3.429, 21.394], [3.066, -0.409, 21.875], [3.008, 3.944, 16.069], [10.264, 5.175, 16.148], [1.315, 0.704, 21.592], [4.824, 8.632, 19.354], [4.818, 7.425, 22.974], [6.436, 7.382, 19.079], [3.067, 8.718, 23.344], [8.316, 2.175, 22.971], [6.469, 0.675, 17.995], [6.444, 2.056, 19.525], [8.316, 3.433, 21.389], [6.571, 1.024, 23.399], [8.316, 7.426, 22.976], [10.065, 3.469, 23.346], [6.569, -0.411, 21.874], [1.256, 7.089, 17.698], [9.787, 0.455, 15.848], [10.098, 5.848, 18.198], [8.317, 8.452, 19.224], [10.084, 2.031, 19.529], [1.316, 2.177, 22.979], [8.474, 7.017, 17.609], [3.067, 4.839, 21.879], [10.061, 8.718, 23.347], [10.071, 7.368, 19.573], [3.092, 4.587, 19.7], [3.228, 0.476, 17.912], [0.856, 9.551, 15.218], [8.7, 6.148, 14.929], [9.438, 8.296, 15.165], [9.494, 2.081, 13.132], [4.881, -0.656, 17.844], [8.309, 3.995, 13.722], [4.976, 2.041, 17.436], [6.46, 0.056, 15.741], [10.499, 5.979, 13.605], [1.306, 4.578, 17.978], [10.044, 10.223, 13.216], [4.829, 4.896, 15.789], [8.228, 9.725, 15.764], [6.342, 4.066, 12.855], [6.633, 5.777, 15.91], [3.726, 0.245, 15.632], [4.921, 2.226, 11.992], [8.388, 4.5, 17.863], [4.048, 2.252, 15.516]]}, "run_times": ["melt and quench of 2 cells with the learned potential PET-MAD, 64 runs (164 atoms): 2,047 to 6,307 s each on 4 vCPUs (AMD EPYC, Intel Xeon).", "r²SCAN relaxation, 128 runs (164 atoms): 174 to 1,179 s each on 16 vCPUs (AMD EPYC, Intel Xeon).", "HSE06 single point, 4 runs (164 atoms): 700 to 747 s each on 16 vCPUs (AMD EPYC)."]}